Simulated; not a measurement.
{"formula": "La8RuAg2C", "space_group": "P-1", "property": "magnetic moments under pressure", "method": {"name": "r²SCAN, from cells of slightly less and more volume with the shape and atoms relaxed, at 0 K", "program": "dft", "known_error": "In our tests of r²SCAN on three strongly magnetic metals, the net moment's fall with pressure was within 12% of the measured one in two of them, but three times too small in YFe₂, and in 29 crystals whose d ln m/d ln V was 1 or more, another meta-GGA found no magnetic order in half, and typically differed by a factor of two in the rest."}, "notes": ["The remaining notes are on the crystal's structure and ground state.", "r²SCAN can give a metal moments that are too large, or that the real one lacks, and can choose the wrong order."], "structure": {"cell": {"a": 6.918, "b": 7.432, "c": 7.843, "alpha": 105.42, "beta": 106.38, "gamma": 92.46}, "sites": [["La", "2i", 0.1748, 0.6926, 0.4704], ["La", "2i", 0.1809, 0.6624, 0.9575], ["La", "2i", 0.253, 0.1491, 0.8375], ["La", "2i", 0.2523, 0.1518, 0.3603], ["Ru", "1a", 0, 0, 0], ["Ag", "2i", 0.4994, 0.4999, 0.259], ["C", "1b", 0, 0, 0.5]], "relaxed_in": "r²SCAN", "starting_structure": "a calculated one from the Alexandria database"}, "values": {"log_moment_slope_with_log_volume": 0.38, "hydrostatic_bulk_modulus_GPa": 36.1}, "ground_state": {"method": "r²SCAN", "program": "dft", "energy_above_hull_meV_per_atom": 53, "magnetic_order": "ferromagnetic", "kind_of_order_is_decided_in_this_method": false}, "notes_on_the_results": {"notes": ["With 2% less and more volume (steps of 0.02 in ln V), and the shape and atoms relaxed, in the same magnetic order, the pressure changes by +0.75 and −0.70 GPa, which is a bulk modulus of 36.1 GPa. Each 1% of volume changes a by 0.47%, b by 0.26% and c by 0.24%, and the angles too.", "The integral of the spin density's size, which is 0.25 μB per atom, changes by −0.88% when squeezed and by +0.65% when stretched, so d ln m/d ln V is 0.38. The net moment changes by −0.021 and +0.001 μB per formula unit."]}, "run_times": {"this_property": ["r²SCAN relaxation in a fixed cell, 9 runs (12 atoms, 245 k-points, spin-polarised): from 4.3 min (1 step) to 15 min (5 steps) on 16 vCPUs (Intel Xeon), summing to 74 min."]}}